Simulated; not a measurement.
{"material": "amorphous Nb₅₈Ti₃₂Zr₁₀ oxide", "family": "optical oxide films and glasses", "design": {"base": "Nb", "second": "Zr", "second_percent": 10, "third": "Ti", "third_percent": 32, "fourth": null, "fourth_percent": 0}, "nominal_atomic_percent": {"Nb": 17.63, "O": 69.6, "Ti": 9.73, "Zr": 3.04}, "method": "One cell of this glass, which learned potentials quenched from the melt and DFT then relaxed. One cell's values scatter about the glass's. Springs kept the hot anions from pairing. So fast a quench leaves more disorder than a real glass has, and the composition may really crystallise or unmix. VASP then calculated the cells in r²SCAN+rVV10 at one k-point, without spin. A cell counts as relaxed if no force is over 0.15 eV/Å. A learned potential proposes how the ions follow a strain or a field, and directions in which it slides are pinned. That can leave one cell's modulus a fifth too high. The moduli are Voigt's averages, an upper bound. Neighbours are counted within 1.32 times the cation's usual distance to its three nearest anions, and their means are over the cations. The mean bond length averages each kind of bond's median. The formation energy is from the elements' crystals and molecules, whose runs had their own cutoff and k-meshes, with no correction. The electrons' responses are plain r²SCAN's. The spectrum is of independent electrons on a finer mesh, with the empty bands raised by HSE06's shift. Tauc's line is fitted where α is 30,000 to 200,000 per cm, and no gap is given where it ends well below the cells' lowest transitions. The index is at 633 nm, from ε∞ in a finite field, with that spectrum's dispersion.", "check_against_measurements": {"summary": "Against measurements on dense films and bulk glasses of oxides and oxynitrides, this method's mean error, and its root-mean-square error in a change, were: density 1% low and 5% (45 cases); Young's modulus 18% low and 21% (29 cases); index 1% high and 3% (34 cases); dielectric constant κ 3% low and 37% (76 cases); Tauc gap 13% low and 23% (31 cases, and 1 with no value). Over amorphous materials of all sorts, they were 1% high and 2% for 50 bond lengths, and 1% high and 13% for 53 coordination numbers. No formation energy or thermal conductivity was compared.", "properties": {"density": {"bar": "met", "least_change_taken_as_resolved": "12%"}, "Young's modulus": {"bar": "missed, with an error in a change of 21% (23% among films), against a bar of 11% and 64% for predicting no change", "least_change_taken_as_resolved": "26%"}, "refractive index": {"bar": "missed, with an error in a change of 4.1% among films, against a bar of 3.5% and 19% for predicting no change", "least_change_taken_as_resolved": "7%"}, "dielectric constant κ": {"bar": "missed, with an error in a change of 37% (45% among films), against a bar of 15% and 90% for predicting no change", "least_change_taken_as_resolved": "57%"}, "Tauc gap": {"bar": "missed, with an error in a change of 23%, against a bar of 9% and 39% for predicting no change", "least_change_taken_as_resolved": "26%"}, "mean bond length": {"bar": "missed, with an error in a change of 2.7% among films, against a bar of 2% and 22% for predicting no change", "least_change_taken_as_resolved": "4%"}, "mean coordination number": {"bar": "missed, with an error in a change of 13% (15% among films), against a bar of 10% and 69% for predicting no change", "least_change_taken_as_resolved": "17%"}}}, "atoms_in_the_cell": {"Nb": 18, "O": 71, "Ti": 10, "Zr": 3}, "density_g_per_cm3": 4.5, "youngs_modulus_gpa": 87.844, "mean_coordination": 5.71, "mean_bond_length_angstrom": 1.977, "formation_energy_ev_per_atom": -3.054, "static_dielectric_constant": 28.13, "refractive_index": 2.3, "tauc_gap_ev": 4.164, "bulk_modulus_gpa": 65.444, "shear_modulus_gpa": 34.414, "electronic_dielectric_constant": 5.0, "hse06_gap_between_levels_at_gamma_ev": 4.143, "failures": [], "structure_from_the_learned_potential": {"cubic_cell_side_angstrom": 10.988, "positions_angstrom": {"Nb": [[0.09, 0.745, 8.359], [4.869, 10.722, 6.749], [7.612, 4.433, 10.423], [5.979, 4.336, 5.129], [3.084, 2.357, 8.85], [7.392, 7.155, 8.047], [2.648, 5.098, 5.892], [10.525, 5.691, 6.804], [4.622, 4.519, 0.824], [1.301, 10.452, 3.417], [1.142, 3.987, 0.661], [5.089, 10.092, 2.934], [8.578, 10.915, 2.915], [9.036, 9.643, 10.398], [8.113, 7.308, 4.852], [6.519, 1.241, 9.125], [0.499, 6.75, 3.752], [9.185, 2.503, 5.842]], "O": [[0.484, 8.437, 3.229], [5.766, 5.323, 10.334], [1.332, 5.313, 7.518], [10.218, 2.805, 4.353], [0.878, 7.541, 10.789], [3.864, 9.165, 6.585], [1.62, 7.993, 8.032], [6.489, 3.466, 0.75], [10.503, 10.961, 3.343], [3.089, 6.273, 9.314], [6.86, 3.799, 3.434], [0.094, 5.987, 1.985], [4.315, 5.255, 4.611], [2.837, 7.426, 2.025], [4.896, 8.316, 3.64], [8.415, 9.167, 4.264], [10.455, 9.842, 9.378], [9.969, 3.862, 6.925], [8.665, 5.527, 0.513], [8.824, 2.998, 10.587], [0.189, 7.285, 5.785], [6.969, 10.074, 2.379], [7.94, 8.488, 9.187], [8.076, 1.602, 2.115], [4.185, 3.521, 9.853], [2.818, 4.967, 0.651], [7.266, 8.35, 6.459], [4.906, 9.894, 8.751], [1.73, 1.425, 3.701], [8.608, 6.335, 6.516], [1.608, 4.026, 2.615], [10.402, 6.598, 8.412], [8.03, 0.279, 9.867], [1.61, 10.002, 1.562], [1.857, 2.877, 10.438], [0.712, 4.895, 5.112], [6.73, 6.299, 4.367], [2.616, 3.262, 5.043], [10.743, 1.232, 10.132], [4.7, 1.427, 8.115], [9.542, 6.434, 4.027], [5.522, 0.847, 10.661], [5.354, 1.091, 3.247], [5.57, 7.154, 8.46], [3.213, 8.832, 10.253], [7.585, 3.263, 5.843], [10.827, 2.671, 1.396], [2.359, 6.576, 4.41], [6.835, 0.22, 7.449], [6.869, 3.005, 8.976], [4.424, 9.934, 1.23], [3.642, 6.338, 6.902], [5.006, 5.911, 2.013], [9.843, 9.463, 6.711], [3.41, 3.813, 7.454], [6.016, 5.05, 6.897], [1.331, 9.742, 5.167], [1.303, 2.128, 8.013], [9.394, 10.734, 1.064], [1.254, 10.505, 7.661], [5.031, 2.787, 5.144], [3.532, 0.811, 5.916], [9.336, 8.128, 0.531], [0.233, 5.163, 10.43], [7.93, 5.564, 8.895], [2.902, 0.645, 9.834], [3.37, 10.684, 3.622], [5.93, 10.392, 5.264], [4.462, 3.132, 2.081], [9.565, 1.069, 7.171], [8.391, 0.784, 4.726]], "Ti": [[2.177, 8.476, 0.751], [6.307, 2.536, 2.378], [3.667, 1.62, 4.352], [1.046, 3.18, 4.013], [4.037, 6.775, 3.314], [1.261, 6.513, 9.124], [9.627, 1.694, 0.53], [10.227, 6.527, 0.499], [4.187, 10.538, 10.371], [0.591, 9.027, 6.653]], "Zr": [[8.095, 10.28, 6.097], [3.701, 8.13, 8.294], [4.695, 5.104, 8.451]]}}, "structure_relaxed_by_dft": {"cubic_cell_side_angstrom": 10.953, "positions_angstrom": {"Nb": [[0.078, 0.737, 8.473], [4.774, 10.732, 6.665], [7.59, 4.366, 10.369], [6.014, 4.306, 5.115], [2.983, 2.362, 8.91], [7.382, 7.064, 7.968], [2.641, 5.025, 5.908], [10.516, 5.706, 6.723], [4.611, 4.477, 0.826], [1.355, 10.369, 3.348], [1.121, 4.157, 0.718], [5.123, 10.015, 2.933], [8.606, 10.838, 2.983], [8.94, 9.644, 10.366], [8.163, 7.225, 4.756], [6.389, 1.206, 9.067], [0.645, 6.607, 3.645], [9.195, 2.462, 5.922]], "O": [[0.603, 8.359, 3.241], [5.791, 5.283, 10.308], [1.336, 5.289, 7.503], [10.275, 2.732, 4.443], [0.821, 7.557, 10.684], [3.797, 9.163, 6.552], [1.643, 7.988, 7.983], [6.445, 3.39, 0.748], [10.52, 0.051, 3.185], [3.082, 6.252, 9.291], [6.881, 3.789, 3.409], [10.946, 6.082, 1.812], [4.342, 5.212, 4.619], [2.739, 7.288, 2.088], [4.913, 8.237, 3.628], [8.451, 9.115, 4.217], [10.417, 9.873, 9.407], [9.943, 3.875, 6.92], [8.574, 5.492, 0.516], [8.84, 2.946, 10.742], [0.243, 7.288, 5.723], [6.959, 10.036, 2.372], [7.987, 8.409, 9.052], [8.092, 1.599, 2.235], [4.152, 3.536, 9.843], [2.813, 5.028, 0.671], [7.223, 8.244, 6.35], [4.849, 9.909, 8.737], [1.803, 1.477, 3.421], [8.603, 6.275, 6.436], [1.501, 4.526, 2.753], [10.382, 6.646, 8.333], [7.851, 0.168, 9.755], [1.623, 9.907, 1.477], [1.824, 2.954, 10.498], [0.724, 4.905, 5.13], [6.769, 6.207, 4.315], [2.566, 3.249, 4.896], [10.764, 1.262, 10.288], [4.601, 1.433, 8.071], [9.627, 6.352, 3.988], [5.414, 0.872, 10.636], [5.298, 1.062, 3.179], [5.572, 7.128, 8.463], [3.206, 8.757, 10.237], [7.567, 3.174, 5.846], [10.952, 2.796, 1.663], [2.42, 6.571, 4.501], [6.725, 0.219, 7.362], [6.904, 2.946, 8.963], [4.447, 9.844, 1.226], [3.662, 6.3, 6.887], [5.015, 5.874, 1.995], [9.782, 9.404, 6.711], [3.398, 3.776, 7.405], [6.054, 5.049, 6.892], [1.227, 9.837, 5.148], [1.243, 2.179, 8.07], [9.288, 10.745, 1.022], [1.207, 10.512, 7.654], [5.032, 2.774, 5.077], [3.473, 0.847, 5.8], [9.182, 8.129, 0.546], [0.212, 5.156, 10.322], [7.974, 5.502, 8.856], [2.804, 0.647, 9.826], [3.324, 10.579, 3.566], [5.855, 10.361, 5.182], [4.409, 3.139, 2.127], [9.53, 1.083, 7.296], [8.436, 0.711, 4.782]], "Ti": [[2.147, 8.347, 0.741], [6.324, 2.505, 2.381], [3.655, 1.658, 4.221], [1.015, 3.162, 3.814], [4.041, 6.7, 3.335], [1.247, 6.503, 9.061], [9.729, 1.749, 0.748], [10.082, 6.558, 0.364], [4.112, 10.488, 10.373], [0.578, 9.006, 6.625]], "Zr": [[8.017, 10.166, 6.119], [3.712, 8.104, 8.263], [4.675, 5.091, 8.42]]}}, "run_times": ["melt and quench on the learned potential PET-MAD-S 1.6 (with VASP's single points, to correct its pressure), 6 runs (102 atoms): 7,778 to 8,838 s each on 4 vCPUs (AMD EPYC).", "r²SCAN+rVV10 relaxation in VASP, 6 runs (102 atoms): 632 to 2,081 s each on 16 vCPUs (AMD EPYC).", "r²SCAN response to a field in VASP, 4 runs (102 atoms): 1,855 to 3,014 s each on 16 vCPUs (AMD EPYC, Intel Xeon).", "r²SCAN+rVV10 force constants in VASP, 4 runs (102 atoms): 628 to 1,128 s each on 16 vCPUs (AMD EPYC, Intel Xeon).", "r²SCAN+rVV10 elastic constants in VASP, 6 runs (102 atoms): 1,216 to 1,937 s each on 16 vCPUs (AMD EPYC, Intel Xeon).", "HSE06 levels in VASP, 4 runs (102 atoms): 325 to 398 s each on 16 vCPUs (AMD EPYC).", "r²SCAN optical spectrum in VASP, 4 runs (102 atoms): 953 to 1,189 s each on 16 vCPUs (AMD EPYC, Intel Xeon).", "r²SCAN response to a field in VASP (again, by damped steps, as the Born charges had missed their sum rule) (102 atoms): 5,232 s on 16 vCPUs (Intel Xeon)."]}